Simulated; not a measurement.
{"formula": "V2MnPd9", "space_group": "P4/mmm", "property": "relaxed structure and formation energy", "method": {"name": "r²SCAN", "program": "dft", "known_error": "On magnetic metals in our tests, it missed measured formation enthalpies by 0.08 eV per atom and volumes by 2% on average. Its competing phases and elements may have used any of our builds. Put on one zero, their energies agreed within 0.13 meV per atom in nine of ten, but about one magnetic run in fifty ended in another state."}, "notes": ["A learned potential took the relaxation's first steps, and DFT finished it. No distortion of lower symmetry was looked for, except any that an order of spins or orbitals brings, so the crystal may be unstable against one.", "The hull is built from a list of measured and predicted phases of these elements, in the same method. Most of those were relaxed by a learned potential and then loosely by DFT, which in a few left the potential's cell as it was.", "In our tests the cohesive energies of 22 transition metals missed by 0.4 eV per atom on average, and a compound carries its elements' errors in proportion.", "The states at the Fermi level are averaged over about 0.1 eV.", "A label such as Pd1 counts that element's sites, in the structure's order.", "The formation energy is relative to bcc V, antiferromagnetic δ-Mn (lower in r²SCAN than its usual form) and fcc Pd (ferromagnetic in r²SCAN, unlike the real metal; the moments lower that metal by about 10 meV per Pd atom).", "Our list of phases has no other structure of this formula, so none was compared.", "r²SCAN can give a metal moments that are too large, or that the real one lacks, and can choose the wrong order."], "structure": {"cell": {"a": 3.867, "c": 11.78}, "sites": [["V", "2g", 0, 0, 0.3295], ["Mn", "1a", 0, 0, 0], ["Pd", "1c", 0.5, 0.5, 0], ["Pd", "2e", 0, 0.5, 0.5], ["Pd", "2h", 0.5, 0.5, 0.3358], ["Pd", "4i", 0, 0.5, 0.1718]], "relaxed_in": "r²SCAN", "before_relaxation": {"source": "a calculated one from the Alexandria database", "space_group": "P4/mmm", "cell": {"a": 3.901, "c": 11.737}, "sites": [["V", "2g", 0, 0, 0.3285], ["Mn", "1a", 0, 0, 0], ["Pd", "1c", 0.5, 0.5, 0], ["Pd", "2e", 0, 0.5, 0.5], ["Pd", "2h", 0.5, 0.5, 0.3365], ["Pd", "4i", 0, 0.5, 0.1724]]}}, "values": {"formation_energy_eV_per_atom": -0.311, "energy_above_hull_meV_per_atom": 6, "cohesive_energy_eV_per_atom": 4.43, "band_gap_eV": 0.0, "states_at_fermi_level_per_eV_per_atom": 0.71, "unenhanced_sommerfeld_coefficient_mJ_per_K2_per_mol_of_atoms": 1.67, "density_g_per_cm3": 10.51, "volume_Å3_per_atom": 14.68, "magnetic_order": "antiferromagnetic", "kind_of_order_is_decided_in_this_method": true, "net_moment_μB_per_formula_unit": 0.0, "dimensions_of_bonding": 3, "is_polar": false, "nearest_neighbours_Å": {"V–Pd": 2.68, "Mn–Pd": 2.73, "Pd–Pd": 2.73}, "neighbours": {"V": "12 Pd (4 at 2.68, 4 at 2.74 and 4 at 2.79 Å) [cuboctahedron]", "Mn": "12 Pd (4 at 2.73 and 8 at 2.80 Å) [cuboctahedron]", "Pd1": "4 Mn at 2.73 Å and 8 Pd at 2.80 Å [cuboctahedron]", "Pd2": "8 Pd (4 at 2.73 and 4 at 2.74 Å) and 4 V at 2.79 Å [cuboctahedron]", "Pd3": "8 Pd (4 at 2.73 and 4 at 2.74 Å) and 4 V at 2.74 Å [cuboctahedron]", "Pd4": "2 V at 2.68 Å, 8 Pd (6 at 2.73 and 2 at 2.80 Å) and 2 Mn at 2.80 Å [cuboctahedron]"}, "shortest_distances_of_other_pairs_Å": {"V–V": 3.87, "Mn–Mn": 3.87, "V–Mn": 3.88}, "lowest_mixture_of_other_formulas": [{"formula": "VMnPd6", "space_group": "P4/mmm", "share_of_atoms": 0.667, "formation_energy_eV_per_atom": -0.336, "structure_is_from": "Alexandria"}, {"formula": "VPd3", "space_group": "I4/mmm", "share_of_atoms": 0.333, "formation_energy_eV_per_atom": -0.278, "structure_is_from": "the Materials Project"}], "energy_above_that_mixture_meV_per_atom": 6}, "run_times": {"relaxation_and_ground_state": ["The learned potential PET-OMat, first guess at the structure, which DFT may not use (12 atoms): 12 s on 4 vCPUs (AMD EPYC).", "r²SCAN single point, 6 runs (12 atoms, spin-polarised): from 15 s (50 k-points) to 27 s (256 k-points, light settings) on 4 vCPUs, summing to 2.3 min.", "r²SCAN single point, 7 runs (spin-polarised): from 13 s (12 atoms, 486 k-points) to 40 s (24 atoms, 243 k-points) on 16 vCPUs, summing to 2.6 min.", "r²SCAN relaxation, 4 runs (spin-polarised): from 12 s (12 atoms, 200 k-points, 4 steps) to 58 s (24 atoms, 243 k-points, 4 steps) on 16 vCPUs, summing to 2.2 min.", "r²SCAN single point with band energies (24 atoms, 243 k-points, bands at 65 k-points, spin-polarised): 63 s on 16 vCPUs (AMD EPYC).", "Together these used 1.7 vCPU-hours."]}}